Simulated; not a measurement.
{"formula": "RbZnAlAs2", "space_group": "Cmme", "property": "electric field gradients and quadrupole couplings", "method": {"name": "r²SCAN+rVV10", "program": "dft", "known_error": "In our tests on 74 crystals, 83 quadrupole couplings of various elements lay typically 10% from the measured ones, and within 25% four times in five, though small ones can be far off."}, "notes": ["The gradients are for atoms at rest. Vzz is the tensor's principal value of largest size. A coupling is the size of eQVzz/h, for the isotope's tabulated quadrupole moment Q (Stone, IAEA, INDC(NDS)-0833, 2021).", "The remaining notes are on the crystal's structure and ground state.", "The gap in r²SCAN+rVV10 is typically 20 to 30% too narrow, by our tests."], "structure": {"cell": {"a": 6.069, "b": 14.369, "c": 6.093}, "sites": [["Rb", "4g", 0, 0.25, 0.2371], ["Zn", "4c", 0, 0, 0], ["Al", "4b", 0.25, 0, 0.5], ["As", "8m", 0, 0.1052, 0.7134]], "relaxed_in": "r²SCAN+rVV10", "starting_structure": "a calculated one from the Alexandria database"}, "values": {"sites": {"Rb": {"Vzz_1e21_V_per_m2": 0.43, "asymmetry": 0.27, "isotope": "87Rb", "quadrupole_coupling_size_MHz": 1.39, "highest_NQR_line_MHz": 0.701}, "Zn": {"Vzz_1e21_V_per_m2": -18.1, "asymmetry": 0.05, "isotope": "67Zn", "quadrupole_coupling_size_MHz": 53.3, "highest_NQR_line_MHz": 16.0}, "Al": {"Vzz_1e21_V_per_m2": 0.74, "asymmetry": 0.55, "isotope": "27Al", "quadrupole_coupling_size_MHz": 2.64, "highest_NQR_line_MHz": 0.751}, "As": {"Vzz_1e21_V_per_m2": 4.5, "asymmetry": 0.16, "Vzz_axis": "at 18° to its shortest bond (to Zn)", "isotope": "75As", "quadrupole_coupling_size_MHz": 33.8, "highest_NQR_line_MHz": 17.0}}}, "ground_state": {"method": "r²SCAN+rVV10", "program": "dft", "energy_above_hull_meV_per_atom": 46, "magnetic_order": "none"}, "notes_on_the_results": {"notes": ["By Löwdin's projections, As's p orbital along the axis of Vzz holds 1.40 electrons, and the two across it 1.42 each on average. These counts move charge from anions to cations, so they compare only between sites with like neighbours, and to about 0.03 electron. In our tests an imbalance of under 0.2 electron followed the gradient poorly."]}, "run_times": {"this_property": ["r²SCAN+rVV10 single point with electric field gradients (10 atoms, 144 k-points): 25 s on 4 vCPUs (Intel Xeon).", "r²SCAN+rVV10 single point (10 atoms, 144 k-points): 36 s on 4 vCPUs (Intel Xeon).", "Together these used 4.1 vCPU-minutes."]}}